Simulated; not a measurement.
{"formula": "La3SnTe2", "space_group": "Immm", "property": "Mössbauer parameters", "of": {"nucleus": "119Sn"}, "method": {"name": "r²SCAN+rVV10", "program": "dft", "known_error": "In our tests its isomer shifts missed 27 measured ones by 0.12 mm/s on average, and its splittings were typically a quarter off, and too large for tin(II)."}, "notes": ["The parameters are for atoms at rest. Velocities are for the γ ray of 23.87 keV. The splitting has the sign of eQVzz, for the excited level's tabulated quadrupole moment Q of −132 mb (Stone, IAEA, INDC(NDS)-0833, 2021).", "The isomer shift is against CaSnO₃ or SnO₂, from the density at the nucleus by a straight line that is fitted to the measured shifts of 27 sites. How well it ranks similar crystals hasn't been tested.", "Spin–orbit coupling is left out, which can move the gradients at and beside Sn and Te. In our tests it moved some heavy elements' by next to nothing, and Bi's in Bi₂Se₃ by over half."], "structure": {"cell": {"a": 4.619, "b": 6.492, "c": 13.804}, "sites": [["La", "2a", 0, 0, 0], ["La", "4i", 0, 0, 0.3389], ["Sn", "2d", 0.5, 0, 0.5], ["Te", "4j", 0.5, 0, 0.168]], "relaxed_in": "r²SCAN+rVV10", "starting_structure": "a calculated one from the Alexandria database"}, "values": {"sites": {"Sn": {"isomer_shift_mm_per_s": 1.96, "quadrupole_splitting_mm_per_s": -0.33, "Vzz_1e21_V_per_m2": 3.66, "asymmetry": 0.69, "Vzz_axis": "along b (towards a neighbouring La)"}}}, "ground_state": {"method": "r²SCAN+rVV10", "program": "dft", "energy_above_hull_meV_per_atom": 0, "magnetic_order": "none"}, "notes_on_the_results": {"notes": ["By Löwdin's projections, Sn's valence shell holds 1.40 s and 3.25 p electrons, of which the p orbital along the axis of Vzz holds 1.07 electrons, and the two across it 1.09 each on average. These counts move charge from anions to cations, so they compare only between sites with like neighbours, and to about 0.03 electron. In our tests an imbalance of under 0.2 electron followed the gradient poorly. In a few test crystals an s electron was worth about +3.6 mm/s of shift, and a p electron −0.4."]}, "run_times": {"this_property": ["r²SCAN+rVV10 single point with electric field gradients, 2 runs (6 atoms): 13 s (960 k-points) and 22 s (1,944 k-points) on 16 vCPUs (AMD EPYC).", "r²SCAN+rVV10 single point (6 atoms, 480 k-points): 39 s on 4 vCPUs (AMD EPYC).", "Together these used 12 vCPU-minutes."]}}